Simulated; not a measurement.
{"formula": "Mn4N", "space_group": "Pm-3m", "property": "electric field gradients and quadrupole couplings", "method": {"name": "r²SCAN", "program": "dft", "known_error": "In our tests on 74 crystals, none a known magnet or with a U, 83 quadrupole couplings lay typically 10% from the measured ones, but small ones can be far off, and in four salts with nearly degenerate d orbitals Fe's Mössbauer splittings were mostly 1.6 to 3 times too large."}, "notes": ["The gradients are for atoms at rest. Vzz is the tensor's principal value of largest size. A coupling is the size of eQVzz/h, for the isotope's tabulated quadrupole moment Q (Stone, IAEA, INDC(NDS)-0833, 2021). A site's number counts its element's sites in the structure's order.", "The gradients are those of the magnetic state, whose order, uneven filling of the orbitals or slight distortion can give a site a gradient or an asymmetry that the structure's symmetry forbids. Where it makes a site's atoms differ, the largest is given. An NQR line leaves out the hyperfine field of that order, which would split it.", "The remaining notes are on the crystal's structure and ground state.", "r²SCAN can give a metal moments that are too large, or that the real one lacks, and can choose the wrong order.", "r²SCAN's large moments on Mn made several metals' volumes over 5% too large in our tests."], "caution": "The crystal's structure or ground state is in some doubt; see the notes after the results.", "values": {"sites": {"Mn1": {"Vzz_1e21_V_per_m2": 0.0}, "Mn2": {"Vzz_1e21_V_per_m2": -5.73, "asymmetry": 0.0, "Vzz_axis": "along ⟨100⟩ (towards a neighbouring N)", "isotope": "55Mn", "quadrupole_coupling_size_MHz": 45.7, "highest_NQR_line_MHz": 13.7}, "N": {"Vzz_1e21_V_per_m2": 0.0}}}, "structure": {"cell": {"a": 3.973}, "sites": [["Mn", "1a", 0, 0, 0], ["Mn", "3c", 0, 0.5, 0.5], ["N", "1b", 0.5, 0.5, 0.5]], "relaxed_in": "r²SCAN", "starting_structure": "a calculated one from the Materials Project"}, "ground_state": {"method": "r²SCAN", "program": "dft", "energy_above_hull_meV_per_atom": 0, "magnetic_order": "ferrimagnetic"}, "notes_on_the_results": {"notes": ["By Löwdin's projections, Mn2's d orbitals hold 5.68 electrons, and dxy + dx²−y² − (dxz + dyz)/2 − dz² is +0.14, with z along the axis of Vzz. These counts move charge from anions to cations, so they compare only between sites with like neighbours, and to about 0.03 electron. A positive imbalance makes Vzz more positive, but uneven p orbitals, which aren't counted, often outweigh it.", "The remaining notes are on the crystal's structure and ground state.", "Learned potentials relaxed some other structures of this formula and put them higher, and DFT didn't calculate them, so one may still be lower."]}, "run_times": {"this_property": ["r²SCAN single point with electric field gradients, 2 runs (5 atoms, spin-polarised): 32 s (3,456 k-points) and 83 s (6,912 k-points) on 4 vCPUs.", "r²SCAN single point (5 atoms, 2,048 k-points, spin-polarised): 25 s on 4 vCPUs (AMD EPYC).", "Together these used 9.3 vCPU-minutes."]}}